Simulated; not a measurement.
{"material": "amorphous Ge₂₅Si₁₈Te₃₉S₁₈", "family": "selector and phase-change alloys", "design": {"base": "Te", "second": "Ge", "second_percent": 25, "third": "Si", "third_percent": 18, "fourth": "S", "fourth_percent": 18}, "nominal_atomic_percent": {"Ge": 25.0, "S": 18.0, "Si": 18.0, "Te": 39.0}, "method": "One cell of this glass, which learned potentials quenched from the melt and DFT then relaxed. One cell's values scatter about the glass's. The melts were cooled under a load, which was chosen to bring six trial glasses near their measured densities. So fast a quench leaves more disorder than a real glass has, and the composition may really crystallise or unmix. VASP then calculated the cells in r²SCAN+rVV10 at one k-point, without spin. A cell counts as relaxed if no force is over 0.15 eV/Å. A learned potential proposes how the ions follow a strain or a field, and directions in which it slides are pinned. That can leave one cell's modulus a fifth too high. The moduli are Voigt's averages, an upper bound. Neighbours are counted within 0.4 Å of the sum of their covalent radii but not across four-membered rings, and their means are over the atoms. The mean bond length averages each kind of bond's median. The formation energy is from the elements' crystals and molecules, whose runs had their own cutoff and k-meshes, with no correction. The electrons' responses are plain r²SCAN's. The spectrum is of independent electrons on a finer mesh, with the empty bands raised by HSE06's shift. Tauc's line is fitted where α is 100,000 to 400,000 per cm. The index is at 1550 nm, from that spectrum alone. The index leaves out the defects' absorption, below the Tauc gap or under 0.25 eV in r²SCAN. A nearly gapless cell's index can be a fifth from the others'.", "check_against_measurements": {"summary": "Against measurements on chalcogenide films and glasses, this method's mean error, and its root-mean-square error in a change, were: density 3% low and 4% (32 cases, and 1 with no value); Young's modulus 14% low and 20% (32 cases); index 7% high and 11% (18 cases); dielectric constant κ 4% high and 24% (8 cases, and 2 with no value); Tauc gap 22% low and 29% (27 cases). Over amorphous materials of all sorts, they were 1% high and 2% for 50 bond lengths, and 1% high and 13% for 53 coordination numbers. Between like materials the Tauc gap did no better than predicting no change. There were too few cases to judge dielectric constant κ. No formation energy or thermal conductivity was compared.", "properties": {"density": {"bar": "met", "least_change_taken_as_resolved": "10%"}, "Young's modulus": {"bar": "missed, with an error in a change of 20%, against a bar of 13% and 44% for predicting no change", "least_change_taken_as_resolved": "22%"}, "refractive index": {"bar": "missed, with an error in a change of 11%, against a bar of 3.5% and 22% for predicting no change", "least_change_taken_as_resolved": "13%"}, "mean bond length": {"bar": "missed, with an error in a change of 2.7% among films, against a bar of 2% and 22% for predicting no change", "least_change_taken_as_resolved": "4%"}, "mean coordination number": {"bar": "missed, with an error in a change of 13% (15% among films), against a bar of 10% and 69% for predicting no change", "least_change_taken_as_resolved": "17%"}}, "failed": {"Tauc gap, between like materials": "an error in a change of 29%, against a bar of 9% and 24% for predicting no change"}}, "atoms_in_the_cell": {"Ge": 25, "S": 18, "Si": 18, "Te": 39}, "density_g_per_cm3": 4.154, "youngs_modulus_gpa": 20.398, "mean_coordination": 2.82, "mean_bond_length_angstrom": 2.508, "formation_energy_ev_per_atom": -0.108, "static_dielectric_constant": 13.01, "refractive_index": 3.059, "tauc_gap_ev": 1.171, "bulk_modulus_gpa": 15.548, "shear_modulus_gpa": 7.96, "electronic_dielectric_constant": 8.475, "hse06_gap_between_levels_at_gamma_ev": 1.228, "failures": [], "structure_from_the_learned_potential": {"cubic_cell_side_angstrom": 14.601, "positions_angstrom": {"Ge": [[1.484, 2.2, 14.569], [5.12, 13.147, 7.364], [7.372, 13.973, 8.197], [10.913, 2.468, 8.192], [3.674, 6.183, 4.92], [5.769, 8.031, 2.063], [1.43, 7.74, 2.304], [5.462, 5.628, 1.151], [9.483, 8.527, 11.996], [9.082, 5.929, 12.172], [13.82, 3.559, 2.231], [1.411, 0.043, 7.08], [7.537, 12.478, 10.166], [11.215, 4.467, 12.236], [7.574, 13.396, 13.518], [3.352, 4.066, 0.657], [14.051, 2.2, 13.123], [11.106, 14.562, 7.462], [3.415, 10.948, 14.103], [14.16, 7.133, 8.167], [4.864, 14.494, 0.353], [4.697, 2.148, 6.37], [14.592, 9.873, 14.319], [10.931, 7.004, 6.32], [14.543, 3.464, 11.021]], "S": [[7.472, 4.622, 0.634], [11.32, 10.737, 14.47], [2.303, 7.396, 10.862], [8.643, 5.436, 10.008], [6.58, 9.646, 7.63], [3.184, 9.378, 8.081], [3.072, 10.868, 11.21], [12.298, 7.332, 0.154], [1.442, 5.773, 7.662], [12.113, 3.042, 3.666], [9.154, 9.119, 9.817], [11.753, 8.693, 11.654], [1.279, 13.657, 10.238], [10.718, 8.858, 2.968], [5.708, 9.129, 10.72], [12.938, 6.456, 3.269], [9.474, 5.554, 3.257], [9.415, 1.018, 3.654]], "Si": [[2.179, 9.311, 9.954], [13.837, 14.365, 10.136], [2.67, 5.877, 9.357], [9.41, 14.375, 1.898], [2.538, 1.086, 3.373], [9.451, 10.596, 13.426], [7.274, 10.091, 9.619], [12.535, 8.204, 2.111], [10.939, 6.946, 3.932], [12.418, 9.107, 13.602], [3.394, 13.635, 4.021], [11.581, 0.976, 3.606], [7.054, 4.971, 13.185], [7.905, 6.393, 4.486], [8.206, 3.337, 10.222], [1.134, 11.805, 11.312], [7.793, 11.424, 0.298], [5.086, 8.567, 8.729]], "Te": [[2.876, 0.49, 13.219], [4.1, 12.341, 1.954], [5.096, 6.462, 13.082], [0.791, 12.282, 13.801], [8.441, 12.135, 2.609], [5.943, 4.887, 4.08], [14.094, 10.192, 2.273], [9.17, 12.996, 6.631], [13.907, 1.999, 8.889], [7.358, 8.801, 3.992], [8.233, 1.033, 0.036], [11.63, 9.375, 7.138], [12.688, 5.255, 6.949], [9.632, 12.625, 11.804], [12.853, 0.01, 12.417], [2.134, 5.019, 2.856], [1.986, 12.405, 5.59], [2.531, 3.829, 10.878], [6.125, 9.564, 14.465], [5.076, 6.055, 8.501], [0.399, 0.882, 2.049], [12.389, 12.758, 8.907], [1.995, 2.29, 5.498], [11.899, 14.156, 1.528], [10.354, 2.173, 10.924], [14.407, 10.068, 10.077], [13.215, 5.669, 11.088], [12.034, 3.243, 14.451], [12.754, 14.287, 5.426], [4.524, 2.025, 2.093], [2.168, 8.39, 14.31], [14.142, 9.025, 6.132], [5.63, 14.463, 5.008], [7.878, 2.142, 7.988], [6.359, 2.904, 11.828], [8.525, 6.226, 6.896], [5.662, 13.311, 11.788], [3.643, 8.678, 3.559], [3.816, 0.637, 8.47]]}}, "structure_relaxed_by_dft": {"cubic_cell_side_angstrom": 14.656, "positions_angstrom": {"Ge": [[2.132, 1.995, 14.563], [5.172, 13.133, 7.735], [7.559, 13.994, 8.318], [10.946, 2.755, 8.542], [3.451, 5.726, 4.499], [5.597, 7.883, 2.036], [1.292, 7.357, 1.922], [5.838, 5.419, 1.451], [9.42, 8.555, 11.98], [9.19, 5.985, 12.114], [13.997, 3.194, 2.602], [1.496, 0.255, 7.218], [7.917, 12.545, 10.306], [11.254, 4.424, 12.881], [6.796, 13.443, 14.084], [4.196, 4.128, 0.013], [0.094, 2.373, 13.187], [11.151, 0.371, 7.49], [3.078, 11.079, 14.011], [14.138, 7.301, 8.169], [4.706, 14.033, 0.61], [4.946, 1.903, 6.379], [14.412, 9.794, 14.302], [10.883, 6.995, 6.46], [0.032, 3.745, 11.114]], "S": [[7.919, 5.319, 0.553], [11.034, 10.611, 14.644], [2.24, 7.626, 10.774], [8.575, 5.36, 9.984], [6.606, 9.911, 7.656], [3.187, 9.694, 8.107], [2.956, 11.153, 11.244], [12.074, 7.29, 0.183], [1.475, 6.151, 7.51], [11.759, 2.676, 2.196], [9.039, 8.958, 9.764], [11.714, 8.77, 11.705], [1.185, 13.977, 10.428], [10.644, 8.77, 3.1], [5.672, 9.424, 10.738], [12.882, 6.368, 3.317], [9.509, 5.426, 3.46], [9.291, 0.785, 3.599]], "Si": [[2.128, 9.569, 9.946], [13.794, 0.081, 10.351], [2.665, 6.182, 9.214], [9.428, 14.049, 1.965], [2.692, 0.884, 3.319], [9.339, 10.702, 13.314], [7.359, 10.239, 9.662], [12.402, 8.09, 2.147], [10.941, 6.889, 4.085], [12.208, 9.087, 13.705], [3.365, 13.495, 4.2], [11.424, 0.983, 3.388], [7.134, 5.336, 13.215], [7.888, 6.305, 4.551], [8.245, 3.317, 10.461], [0.982, 12.034, 11.306], [7.604, 11.319, 0.165], [5.08, 8.868, 8.746]], "Te": [[3.107, 14.523, 13.287], [3.916, 12.017, 2.159], [4.803, 6.385, 13.146], [0.483, 12.261, 13.847], [8.202, 11.899, 2.535], [6.02, 4.64, 4.066], [14.086, 9.968, 2.254], [9.372, 13.297, 6.595], [13.922, 2.261, 9.049], [7.119, 8.624, 4.015], [8.538, 0.62, 14.603], [11.501, 9.389, 7.281], [12.688, 5.279, 7.057], [10.123, 12.418, 11.659], [12.995, 0.431, 12.731], [2.474, 4.812, 2.065], [1.795, 12.559, 5.828], [2.581, 4.113, 10.684], [5.953, 9.38, 14.508], [5.09, 6.351, 8.497], [0.639, 0.701, 1.85], [12.496, 13.212, 8.864], [2.285, 2.285, 5.363], [11.888, 13.554, 2.005], [10.388, 2.226, 11.208], [14.391, 10.307, 9.969], [13.062, 5.732, 11.281], [13.992, 4.309, 0.093], [12.811, 1.045, 5.486], [4.842, 1.543, 2.087], [1.99, 8.438, 14.119], [13.973, 9.138, 6.124], [5.663, 14.097, 5.185], [7.871, 2.086, 8.228], [6.513, 3.01, 12.259], [8.422, 6.319, 6.974], [5.944, 13.585, 11.646], [3.363, 8.357, 3.431], [3.916, 0.735, 8.617]]}}, "run_times": ["melt and quench on a learned NEP in LAMMPS, and an anneal on PET-MAD-S 1.6, 6 runs (100 atoms): 792 to 859 s each on 4 vCPUs (Intel Xeon).", "r²SCAN+rVV10 relaxation in VASP, 6 runs (100 atoms): 641 to 2,572 s each on 16 vCPUs (AMD EPYC).", "r²SCAN response to a field in VASP, 4 runs (100 atoms): 2,059 to 3,587 s each on 16 vCPUs (AMD EPYC).", "r²SCAN+rVV10 force constants in VASP, 4 runs (100 atoms): 599 to 896 s each on 16 vCPUs (AMD EPYC, Intel Xeon).", "r²SCAN+rVV10 elastic constants in VASP, 6 runs (100 atoms): 1,021 to 1,768 s each on 16 vCPUs (AMD EPYC).", "HSE06 levels in VASP, 4 runs (100 atoms): 138 to 273 s each on 16 vCPUs (AMD EPYC).", "r²SCAN optical spectrum in VASP, 4 runs (100 atoms): 660 to 1,052 s each on 16 vCPUs (AMD EPYC)."]}